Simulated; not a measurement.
{"step": "C2H4* + O* → CH2CH* + OH*", "face": "Ru(10-11)", "about": "Part of a network of reactions for the thermal atomic layer deposition of Ru on itself. The slab was cut from the crystal at rev-vdW-DF2's lattice (a = 2.711, c = 4.276 Å), and is 6.5 Å thick, with its lowest 50% of atoms held. In rev-vdW-DF2 its surface energy is 10% above that of the lowest face that was tried, (0001). In rev-vdW-DF2's tests of this slab with Cl, CO and an adatom, a finer k-mesh than the energies' moved an energy of adsorption by up to 0.02 eV (1.0%), a wider cell (where the site was the same) by 0.008 eV (0.4%), and more held layers by 0.09 eV (4.8%), where the percentages are of those energies' mean size.", "method": "Plane-wave PAW DFT in our DFT code. rev-vdW-DF2 made the structures and vibrations, from starts that learned potentials proposed, and r²SCAN+rVV10, optB88-vdW and RPBE are single points on those structures. optB88-vdW is close kin to rev-vdW-DF2, so their agreement shows little, and RPBE has no dispersion, so it binds large fragments too weakly. A star marks what is adsorbed. Each fragment is alone in its cell on a clean face, where a film that grows is crowded and rough. Energies are electronic, with no zero-point energy unless they say so. The slab is Ru56, with its lowest 28 atoms held, in a cell of 0.93 nm² by 22.5 Å, with a dipole correction. Its k-mesh is 2×2 shifted for structures and 3×3 for energies, which are extrapolated from a Gaussian smearing of 0.2 eV. Each energy had a search for lower electronic states. rev-vdW-DF2's also tested for a magnet, and the other methods have spin only where it found one. Wavenumbers are with the slab held still, so by the reduced mass the stretch of a bond to one of its atoms is too low, by up to about half where that atom is much the lighter. Reactants and products are each at their lowest found, and apart, from runs that aren't among those timed here. Atoms count as bonded within 1.22 times the sum of their covalent radii plus 0.1 Å, and hollows of different stacking aren't told apart.", "search": "The learned potential PET-MAD began 18 scans and 40 guesses with the bonds half made, and refined the lowest, which it also tried at 24 other places. Another learned potential climbed from 32 copies of the lowest tops. DFT tried 3 of the lowest paths, and a lower one may exist. Moves between sites and conformers are taken to be faster than the step. One calculator jumped between all these structures, which is the likely cause of any warning on its trajectory's energy.", "known_errors": ["Against 15 barriers of small molecules on Ru, Rh, Ir and NiAl, derived from measurements (three are those of functionals that match molecular beams, one of them RPBE), the mean absolute error was 0.41 eV (46% of the mean size) in rev-vdW-DF2, 0.50 (55%) in r²SCAN+rVV10, 0.35 (39%) in optB88-vdW and 0.16 (18%) in RPBE. On average rev-vdW-DF2 put the 7 from the gas 0.56 eV (77%) too low, the 5 splittings on the surface 0.29 eV (31%) too low and the 3 recombinations 0.28 eV (22%) too high. In rev-vdW-DF2, 29 differences between them of over 0.2 eV (0.87 on average) were 58% off, and 86% had the right sign. So rev-vdW-DF2 missed our pass mark (0.2 eV and 25%, with differences under 50% off and 85% right in sign). RPBE met it. Trends between faces are barely tested. No measured case had a halogen, a precursor or a large ligand, or was on Mo or a silicide.", "A random 162 steps were searched again on PET-MAD alone, about three times as hard and from another seed. In rev-vdW-DF2 its top was over 0.1 eV lower (about 14% of a typical barrier) in 24, and that much higher in 11. Only 10 of the lower ones were converged saddles that lead to the products, and those were at most 0.5 eV lower.", "As a test of the program alone, VASP made r²SCAN+rVV10 single points on the same structures for 1099 steps of smaller fragments without spin. Its barriers differed from our DFT code's by a mean 0.004 eV (0.6% of their mean size), and by at most 0.03."], "outcome": "The top is a saddle that was converged on DFT's forces, with a negative curvature along its mode. DFT relaxations from its two sides gave the structures before and after it. Those could stop at 0.05 eV/Å, so either may be a shelf and no true minimum.", "top_above_the_reactants_eV": {"rev-vdW-DF2": 1.13, "r²SCAN+rVV10": 1.2, "optB88-vdW": 1.18, "RPBE": 1.21, "range": "0.08 eV, 7% of their mean size (0.07 eV without RPBE)"}, "reaction_energy_eV": {"rev-vdW-DF2": 0.31, "r²SCAN+rVV10": 0.26, "optB88-vdW": 0.34, "RPBE": 0.36, "range": "0.10 eV, 31% of their mean size (0.08 eV without RPBE)", "signs": "agree"}, "rates": {"about": "By transition-state theory, at kT/h over the highest in free energy of the top and the two sides, with no tunnelling, diffusion or count of equivalent paths. Where two fragments meet, a constant is per site, and is to be multiplied by both coverages. The adsorbate's atoms vibrate harmonically on a rigid slab, with imaginary modes and those under 50 cm⁻¹ raised to that, which understates the entropy of what is loosely bound.", "°C": [200, 300, 400], "forward": {"rev-vdW-DF2_zero_point_change_to_the_top_eV": -0.14, "rev-vdW-DF2_prefactor_over_the_top_at_300_°C_per_s": "5.1e+12", "log10_rate_constant_per_s": {"rev-vdW-DF2": [2.1, 4.0, 5.3], "r²SCAN+rVV10": [1.3, 3.4, 4.8], "optB88-vdW": [1.6, 3.6, 5.0], "RPBE": [1.2, 3.3, 4.7], "range": [0.9, 0.7, 0.6], "range_without_RPBE": [0.8, 0.6, 0.5]}}, "backward": {"rev-vdW-DF2_zero_point_change_to_the_top_eV": -0.12, "rev-vdW-DF2_prefactor_over_the_top_at_300_°C_per_s": "2.7e+12", "log10_rate_constant_per_s": {"rev-vdW-DF2": [4.9, 6.2, 7.1], "r²SCAN+rVV10": [3.7, 5.2, 6.3], "optB88-vdW": [4.7, 6.1, 7.0], "RPBE": [4.6, 6.0, 6.9], "range": [1.2, 1.0, 0.8], "range_without_RPBE": [1.2, 1.0, 0.8]}}}, "in_rev-vdW-DF2": {"apart": {"C2H4*": "C to 2 Ru (×2)", "O*": "O to 3 Ru", "CH2CH*": "C to 3 Ru; H to 1 Ru; C to 1 Ru", "OH*": "O to 3 Ru"}, "along_the_path": {"before": {"eV_against_the_top_on_the_structures_mesh": -1.16, "parting_C4–H6_Å": 1.13, "forming_H6–O7_Å": 2.74, "bonded": "C to 2 Ru (×2); O to 3 Ru"}, "top": {"eV_against_the_top_on_the_structures_mesh": 0.0, "parting_C4–H6_Å": 1.44, "forming_H6–O7_Å": 1.29, "bonded": "C to 2 Ru (×2); H to 1 Ru; O to 2 Ru"}, "after": {"eV_against_the_top_on_the_structures_mesh": -0.65, "parting_C4–H6_Å": 3.44, "forming_H6–O7_Å": 0.97, "bonded": "C to 2 Ru (×2); H to 1 Ru; O to 3 Ru"}}, "at_the_top": {"bonds_to_the_slab_Å": {"C1–Ru(s)": [2.16, 2.34], "H2–Ru(s)": [1.95], "C4–Ru(s)": [2.15, 2.22], "O7–Ru(s)": [2.02, 2.04]}, "own_bonds_Å": {"C1–H2": 1.16, "C1–H3": 1.1, "C1–C4": 1.46, "C4–H5": 1.1}, "bader_charge_e": -1.06, "bader_charges_e": {"C1": -0.24, "H2": 0.01, "H3": 0.06, "C4": -0.41, "H5": 0.05, "H6": 0.38, "O7": -0.91}, "work_function_eV": {"clean": 5.2, "with_it": 4.9}, "d_band_centre_of_the_bonded_atoms_when_clean_eV": -1.38, "largest_move_of_a_slab_atom_Å": 0.13, "wavenumbers_cm-1": "1548i 177 217 252 317 389 431 482 533 660 785 915 1005 1089 1104 1133 1235 1346 2347 3002 3019", "structure_Å": "C1 0.00 0.00 1.78; H2 0.32 -1.11 1.75; H3 -0.69 0.14 2.62; C4 1.10 0.95 1.60; H5 1.17 1.75 2.35; H6 2.26 0.10 1.58; O7 3.08 -0.88 1.43; Ru(s) -0.53 1.28 0.13; Ru(s) -0.54 -1.46 0.03; Ru(s) 2.11 1.30 -0.27; Ru(s) 2.16 -1.45 -0.31; Ru(s) 4.35 -0.08 0.06"}}, "run_times": ["a search for a fragment's poses with the learned potential PET-MAD (62 atoms): 122 s on 16 vCPUs (AMD EPYC).", "a search for a step's saddles with the learned potential PET-MAD (63 atoms): 1,055 s on 16 vCPUs (AMD EPYC).", "rev-vdW-DF2 search for a saddle and its ends in our DFT code, with the learned potential PET-MAD choosing the steps (63 atoms): 715 s on 16 vCPUs (Intel Xeon).", "rev-vdW-DF2 relaxation of a slab in our DFT code (56 atoms): 27 s on 16 vCPUs (AMD EPYC).", "rev-vdW-DF2 single point on a slab in our DFT code, with a search for lower electronic states, 3 runs (56 to 63 atoms): 19 to 684 s each on 16 vCPUs (AMD EPYC, Intel Xeon).", "r²SCAN+rVV10 single point on a slab in our DFT code, with a search for lower electronic states, 2 runs (56 to 63 atoms): 134 to 172 s each on 16 vCPUs (AMD EPYC).", "optB88-vdW single point on a slab in our DFT code, with a search for lower electronic states, 2 runs (56 to 63 atoms): 45 to 140 s each on 16 vCPUs (AMD EPYC, Intel Xeon).", "RPBE single point on a slab in our DFT code, with a search for lower electronic states, 2 runs (56 to 63 atoms): 27 to 65 s each on 16 vCPUs (AMD EPYC, Intel Xeon).", "searches for saddles and their ends with a learned potential, and not DFT (63 atoms): 9 s on one shared H100.", "rev-vdW-DF2 force constants of an adsorbate by finite differences in our DFT code, 2 runs (63 atoms): 219 to 301 s each on 16 vCPUs (AMD EPYC)."]}